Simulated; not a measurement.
{"formula": "Ta4WMo", "space_group": "P4/mmm", "property": "phonon-limited electrical resistivity", "method": {"name": "Harmonic phonons and their coupling to the electrons by linear response in r²SCAN, without spin–orbit coupling, and then the Boltzmann equation, whose result our own script scales to the converged plasma energy", "program": "dft", "known_error": "In our tests it gave 0.35 to 1.6 times the measured resistivities of 37 compounds, and typically 0.85 times."}, "notes": ["W and Mo are ordered here on sites with like surroundings, over which a real sample may mix them at random. The resistivity is the ordered model's. Scattering by disorder is left out, and can far outweigh the phonons', so the disordered alloy's may be many times higher.", "The mesh of phonons stands for a supercell 17 Å wide. The electrons' smearing of 0.4 eV, with which the phonons were calculated, can hide a weak charge-density wave. For the sums over the Fermi surface, the phonons and their coupling were interpolated onto a much denser mesh.", "The resistivity that is given without an axis is the inverse of the conductivity's mean over directions, the mean free path is a mean too, and the plasma energy a root mean square.", "Spin–orbit coupling is left out, which may matter with Ta and W.", "In our tests on 20 superconductors, λ in r²SCAN was typically 1.5 times the value inferred from experiment."], "structure": {"cell": {"a": 3.237, "c": 9.839}, "sites": [["Ta", "2g", 0, 0, 0.3409], ["Ta", "2h", 0.5, 0.5, 0.1604], ["W", "1a", 0, 0, 0], ["Mo", "1d", 0.5, 0.5, 0.5]], "relaxed_in": "r²SCAN", "starting_structure": "a calculated one from the Alexandria database"}, "values": {"resistivity_300K_microohm_cm": 13, "resistivity_by_axis_300K_microohm_cm": {"a": 11, "c": 21}, "resistivity_rise_300K_percent_per_K": 0.36, "resistivity_77K_microohm_cm": 2.1, "resistivity_of_8nm_wire_along_best_of_three_axes_300K_microohm_cm": 18, "current_weighted_mean_free_path_300K_nm": 6.5, "drude_lifetime_300K_fs": 8.5, "electronic_thermal_conductivity_by_wiedemann_franz_300K_W_per_m_K": 57, "plasma_energy_eV": 6.7, "plasma_energy_by_axis_eV": {"a": 7.4, "c": 5.1}, "root_mean_square_fermi_speed_1e6_m_per_s": 0.57, "states_of_both_spins_at_fermi_level_per_eV_per_atom": 0.93, "electron_phonon_coupling_lambda": 0.7, "transport_electron_phonon_coupling": 0.56, "phonon_energy_below_which_half_of_the_transport_coupling_lies_meV": 17, "phonon_energy_below_which_half_of_the_resistivity_at_77K_lies_meV": 15}, "ground_state": {"method": "r²SCAN", "program": "dft", "energy_above_hull_meV_per_atom": 3, "magnetic_order": "none"}, "notes_on_the_results": {"notes": ["In μΩ cm, the resistivity is 1207 times the transport coupling, λ_tr, over the square of the plasma energy in eV, times 0.96 for how fully 300 K excites the phonons, and times 0.88 for the rest: the current favours the states that scatter least, and the bands change within kT of the Fermi level. The rise with temperature and the value at 77 K are by Ziman's formula, which at 77 K lay 10 to 80% above the full Boltzmann equation in our tests.", "The wire is a square one along a, the best of three directions at right angles, whose walls scatter every electron diffusely. Wires in other directions may differ: in our two tests on cubic metals, they gave up to 7% more in NiAl, and about twice as much in ReO₃.", "The mean free path isn't scaled to the converged plasma energy, and its convergence with the mesh for the Fermi surface wasn't checked. With an eighth of the points on the mesh for the Fermi surface, the resistivity comes out within 1%, and the wire's differs by under 1%. The density of states on the mesh for the Fermi surface is 5% above the converged one, so λ is probably about as much too high. The figure that is given for the states at the Fermi level is the converged one, and not the mesh's. There were 2 runs, in which the phonons' mesh, the k-points and the Fermi surface's mesh stood for supercells of the following widths. At 13, 39 and 104 Å, the softest phonons depended much on their interpolation, and λ was 0.71. The run at 17, 34 and 101 Å gave this result. At q = (0, 0, 0.5) and q = (0.5, 0.5, 0.5) in the reciprocal axes of the cell that is given, where a distortion would double the primitive cell, the phonons are merely interpolated, so an instability there could be missed."]}, "run_times": {"this_property": ["r²SCAN single point, 2 runs (6 atoms): 5 s (100 k-points) and 12 s (864 k-points) on 4 vCPUs (Intel Xeon).", "r²SCAN relaxation (6 atoms, 384 k-points, 5 steps): 13 s on 4 vCPUs (Intel Xeon).", "r²SCAN DFPT electron–phonon coupling with its ground state, Boltzmann resistivity and Eliashberg equations, 2 runs (6 atoms): 21 min (432 k-points, 16-point q-mesh, 8,192-point fine k- and q-mesh) and 39 min (288 k-points, 36-point q-mesh, 7,776-point fine k- and q-mesh) on 60 vCPUs (Intel Xeon).", "Together these used 60 vCPU-hours."]}}